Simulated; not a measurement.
{"formula": "GaAl7N8", "space_group": "Cm", "property": "a dopant's or impurity's charge states, levels and formation energy", "of": {"defect": "interstitial Fe"}, "series": ["Guests between the atoms in GaAl7N8 (Cm)", "Fe between the atoms in different crystals"], "results": {"r²SCAN": {"method": {"name": "r²SCAN supercell at one k-point, searched from several starting structures in PBEsol, corrected for its size, and set against HSE06's band edges, with the energies of the states that are stable or nearly so from a larger supercell of 128 atoms", "program": "VASP 6.6.1 for the supercells and the alignment of the band edges, and our DFT code for the host's permittivities, gap in HSE06 and competing phases, with our own scripts for the search, the relaxations and the size correction", "known_error": "As it's run here, against 10 measured levels of interstitials (all in Si or Ge), this method was 0.08 eV off on average, or 7% of the gap (18% at worst), where guessing mid-gap is 27% off. Any that it didn't find in the gap (2) count as at its edge. That passed our mark. The tests of the method as it's run here weren't blind: the calculation, and our rules for which values count, were refined after results on those cases had been seen, though nothing was fitted to them. Formation energies were checked only for 8 interstitial 3d metals in Si, and were 0.43 eV (16%) from measured ones on average, and mostly too low.", "formation_energies": "They are VASP's, all lowered by 0.05 eV, which is our DFT code's difference from it on single points at a charge of +1, each with its own elements. That is because VASP's PAW files here are lighter."}, "values": {"host_band_gap_in_HSE06_eV": 5.23, "stable_charges": [3, 2, 1, 0, -1], "transition_levels": [{"charges": "+3/+2", "above_valence_band_eV": 0.48, "below_conduction_band_eV": 4.75}, {"charges": "+2/+1", "above_valence_band_eV": 2.33, "below_conduction_band_eV": 2.9}, {"charges": "+1/0", "above_valence_band_eV": 3.6, "below_conduction_band_eV": 1.63}, {"charges": "0/-1", "above_valence_band_eV": 5.0, "below_conduction_band_eV": 0.23}], "formation_energy_with_fermi_level_at_valence_band_top_eV": {"+4": 1.12, "+3": 0.43, "+2": 0.91, "+1": 3.24, "0": 6.84, "-1": 11.84, "-2": 17.3, "-3": 22.97}, "formation_energy_with_fermi_level_in_mid_gap_eV": 5.85, "growth_for_these_energies": {"favours_the_defect": "most", "chemical_potentials_from_elements_at_0_K_eV": {"Fe": -0.09}, "in_equilibrium_with": ["N₂ gas at 1000 K and 1 bar", "solid Fe₃Ga from the Materials Project", "solid GaN from the Materials Project"]}, "unpaired_electrons": {"+3": 1, "+2": 0, "+1": 3, "0": 2, "-1": 1}, "capture_of_a_carrier": {"charge_before": 0, "captures": "hole", "zero_phonon_line_eV": 3.6, "relaxation_energy_eV": 1.14, "mean_phonon_energy_meV": null, "huang_rhys_factor": null, "classical_barrier_to_nonradiative_capture_eV": null, "emission_peak_if_radiative_eV": 2.46, "emission_width_at_300_K_eV": 0.68}}, "bader_charges": {"method": "Bader's partition of r²SCAN's density in our DFT code, on VASP's structures and spins, in units of e. They are usually much smaller than formal charges.", "by_the_cell's_charge": {"+3": {"guest": 1.0, "nearest_neighbours": [{"element": "Al", "count": 3, "mean_charge": 2.5, "in_the_perfect_crystal": 2.5}, {"element": "N", "count": 6, "mean_charge": -2.18, "in_the_perfect_crystal": -2.36}]}, "+2": {"guest": 0.69, "nearest_neighbours": [{"element": "Al", "count": 3, "mean_charge": 2.5, "in_the_perfect_crystal": 2.5}, {"element": "N", "count": 6, "mean_charge": -2.25, "in_the_perfect_crystal": -2.39}]}, "+1": {"guest": 0.37, "nearest_neighbours": [{"element": "Al", "count": 6, "mean_charge": 2.49, "in_the_perfect_crystal": 2.5}, {"element": "N", "count": 6, "mean_charge": -2.31, "in_the_perfect_crystal": -2.39}]}, "0": {"guest": -0.04, "nearest_neighbours": [{"element": "Ga", "count": 1, "mean_charge": 1.4, "in_the_perfect_crystal": 1.65}, {"element": "Al", "count": 4, "mean_charge": 2.49, "in_the_perfect_crystal": 2.5}, {"element": "N", "count": 3, "mean_charge": -2.28, "in_the_perfect_crystal": -2.36}]}, "−1": {"guest": -0.44, "nearest_neighbours": [{"element": "Ga", "count": 1, "mean_charge": 1.2, "in_the_perfect_crystal": 1.65}, {"element": "Al", "count": 1, "mean_charge": 2.47, "in_the_perfect_crystal": 2.5}, {"element": "N", "count": 3, "mean_charge": -2.3, "in_the_perfect_crystal": -2.36}]}}}, "second_code": {"method": "Our DFT code repeated the stable states in r²SCAN as single points on VASP's structures and spins, with its own PAW files and its own energies of the elements. It then searched each for a lower electronic state, with the spin free and the atoms held. The structures, the band edges, any change in a larger supercell and any hydrogen-like estimate are taken from the first calculation, so those aren't checked.", "levels_above_valence_band": {"(+3/+2)": {"VASP_eV": 0.48, "dft_eV": 0.57, "difference_as_percent_of_the_gap": 1.6}, "(+2/+1)": {"VASP_eV": 2.33, "dft_eV": 2.29, "difference_as_percent_of_the_gap": -0.7}, "(+1/0)": {"VASP_eV": 3.6, "dft_eV": 3.62, "difference_as_percent_of_the_gap": 0.4}, "(0/−1)": {"VASP_eV": 5.0, "dft_eV": 5.01, "difference_as_percent_of_the_gap": 0.1}}, "formation_energy_from_the_elements_in_mid_gap": {"VASP_eV": 5.82, "dft_eV": 5.77, "difference_as_percent": -0.9}, "search_by_charge": {"+3": "It found no state more than 0.05 eV lower.", "+2": "It found no state more than 0.05 eV lower.", "+1": "It found no state more than 0.05 eV lower.", "0": "It found no state more than 0.05 eV lower.", "−1": "It found no state more than 0.05 eV lower."}}, "g0w0": {"method": "Our DFT code ran G₀W₀ from r²SCAN, without spin–orbit coupling, on the host's own cell, with a k-mesh of 3×3×3, and on the defect's closed shells, with the supercell's 64 sites and one k-point. A closed shell's quasiparticle gives the level with the atoms held, and our own code corrects that for the cell's size, taking its charge as a point. VASP's energy of the relaxation that follows is added where an electron leaves, and subtracted where one arrives. A level that takes several electrons at once is the mean of its steps. These levels weren't converged in the cell's size or checked against measurements, and a d or f level can depend strongly on the functional from which G₀W₀ starts.", "host's_gap_eV": 5.96, "levels": {"(+3/+2)": {"r²SCAN's_level_as_percent_of_HSE06's_gap": 9, "G₀W₀'s_level_above_its_valence_band_eV": 0.59, "as_percent_of_its_gap": 10, "steps": [{"from_charge": 2, "to_charge": 3, "G₀W₀'s_level_with_the_atoms_held_eV": -0.04, "r²SCAN's_relaxation_energy_eV": 0.57, "change_in_a_larger_supercell_eV": 0.06}]}}}}, "HSE06": {"method": {"name": "HSE06 supercell at one k-point, with the atoms relaxed from where r²SCAN left them after a search in PBEsol, and also from where the other hybrid did, and corrected for its size, with r²SCAN's changes of energy in a larger supercell of 128 atoms", "program": "Our DFT code, after the semilocal runs in VASP 6.6.1, with our own scripts for the search, the relaxations and the size correction", "known_error": "As it's run here, against 9 measured levels of interstitials (all in Si or Ge), this method was 0.13 eV off on average, or 12% of the gap (28% at worst), where guessing mid-gap is 26% off. Any that it didn't find in the gap (2) count as at its edge. That missed our pass mark, since it lacked over a fifth of the levels. It gave no value for 1 more. The tests of the method as it's run here weren't blind: the calculation, and our rules for which values count, were refined after results on those cases had been seen, though nothing was fitted to them."}, "values": {"host_band_gap_eV": 5.23, "stable_charges": [3, 2, 1, 0, -2], "further_charges_may_be_stable": true, "transition_levels": [{"charges": "+3/+2", "above_valence_band_eV": 0.23, "below_conduction_band_eV": 5.0}, {"charges": "+2/+1", "above_valence_band_eV": 1.95, "below_conduction_band_eV": 3.27}, {"charges": "+1/0", "above_valence_band_eV": 3.99, "below_conduction_band_eV": 1.24}, {"charges": "0/-2", "above_valence_band_eV": 5.19, "below_conduction_band_eV": 0.04}]}}, "DD-RSH-CAM": {"method": {"name": "DD-RSH-CAM supercell at one k-point, with the atoms relaxed from where r²SCAN left them after a search in PBEsol, and also from where the other hybrid did, and corrected for its size, with r²SCAN's changes of energy in a larger supercell of 128 atoms", "program": "Our DFT code, after the semilocal runs in VASP 6.6.1, with our own scripts for the search, the relaxations and the size correction", "known_error": "As it's run here, against 9 measured levels of interstitials (all in Si or Ge), this method was 0.23 eV off on average, or 20% of the gap (54% at worst), and mostly too high, where guessing mid-gap is 26% off. Any that it didn't find in the gap (2) count as at its edge. That missed our pass mark, since it lacked over a fifth of the levels. It gave no value for 1 more. The tests of the method as it's run here weren't blind: the calculation, and our rules for which values count, were refined after results on those cases had been seen, though nothing was fitted to them."}, "values": {"host_band_gap_eV": 5.99, "stable_charges": [3, 2, 1, 0, -2], "further_charges_may_be_stable": true, "transition_levels": [{"charges": "+3/+2", "above_valence_band_eV": 0.98, "below_conduction_band_eV": 5.0}, {"charges": "+2/+1", "above_valence_band_eV": 3.02, "below_conduction_band_eV": 2.97}, {"charges": "+1/0", "above_valence_band_eV": 5.32, "below_conduction_band_eV": 0.67}, {"charges": "0/-2", "above_valence_band_eV": 5.83, "below_conduction_band_eV": 0.16}], "capture_of_a_carrier": {"charge_before": 1, "captures": "hole", "zero_phonon_line_eV": 3.02, "relaxation_energy_eV": 0.78, "mean_phonon_energy_meV": 90, "huang_rhys_factor": 8.6, "classical_barrier_to_nonradiative_capture_eV": 1.61, "emission_peak_if_radiative_eV": 2.24, "emission_width_at_300_K_eV": 0.65}}}}, "formation_energy_from_the_elements_in_mid_gap": {"about": "The guest comes from its element at 0 K, and any atom that it replaces returns to its own, so no compound limits their chemical potentials. The Fermi level is in the middle of HSE06's gap, and each method has its own lowest charge there. The elements have r²SCAN's structures and magnetic orders in each method, but for weak moments and moves worth under 0.05 eV, and any change that r²SCAN found in a larger supercell is added in each. Unless it's noted otherwise, the r²SCAN and rev-vdW-DF2 values are VASP's, shifted by our DFT code's difference from it on single points in r²SCAN. The HSE06 value comes from the same code and supercells as its levels, with no dispersion forces. The rev-vdW-DF2 value comes from single points in VASP on r²SCAN's structures and spins, at each charge within 0.5 eV of the lowest in r²SCAN. HSE06's and rev-vdW-DF2's formation energies haven't been checked against measurements. The charge in mid-gap is +1 in r²SCAN, +1 in HSE06, +2 in rev-vdW-DF2. HSE06's value rests on elemental Fe, and a hybrid is poorly suited to a magnetic metal.", "r²SCAN": {"program": "VASP, shifted towards our DFT code", "charge": 1, "energy_eV": 5.77}, "HSE06": {"program": "our DFT code", "charge": 1, "energy_eV": 5.13, "by_charge_with_fermi_level_at_valence_band_top_eV": {"+3": 0.33, "+2": 0.56, "+1": 2.51, "0": 6.5, "−2": 16.88}}, "rev-vdW-DF2": {"program": "VASP, shifted towards our DFT code", "charge": 2, "energy_eV": 5.97}, "agreement": {"on_the_sign": "they agree", "spread_eV": 0.84, "spread_as_percent_of_the_mean_size": 15}}, "explaining_quantities": {"about": "These are for the first supercell, and the charges that came out stable, except those whose energy is only an estimate. Each functional relaxes from the last one's structure, and stops once it's predicted to gain under 8 meV more (16 in r²SCAN, after its first step), so distances may be a few hundredths of an Å off its own minimum, or still the last one's. One k-point can split bonds that should be equal, by as much as 6% for a soft centre in a narrow gap, and so a splitting of that size doesn't show a real distortion. A guest's move off its site may be false too. Orbitals are Kohn–Sham ones at the supercell's one k-point, which misses the band edges, and count from that functional's own valence-band top with no correction for the cell's charge, so they aren't transition levels. The nearest atoms needn't all be bonded.", "host_band_edges_on_r²SCAN's_structure_with_the_mean_potentials_aligned": {"r²SCAN": {"valence_band_top_eV": 0.0, "conduction_band_bottom_eV": 4.48}, "HSE06": {"valence_band_top_eV": -0.63, "conduction_band_bottom_eV": 4.59}}, "host_static_permittivity_in_r²SCAN_principal_values": [8.0, 8.0, 9.3], "r²SCAN": {"moments_and_shares": "within VASP's atomic spheres", "by_charge": {"+3": {"nearest_atoms_Å": {"N": [2.0, 2.0, 2.0, 2.11, 2.16, 2.16], "Al": [2.21, 2.21, 2.22]}, "largest_move_of_a_host_atom_Å": 0.28, "the_cell's_moment_μB": 1, "moment_on_the_guest_μB": 0.98, "highest_filled_orbital": {"eV": -0.05, "percent_on_the_guest": 62}, "lowest_empty_orbital": {"eV": 1.28, "percent_on_the_guest": 87}}, "+2": {"nearest_atoms_Å": {"N": [2.09, 2.09, 2.09, 2.13, 2.13, 2.13], "Al": [2.18, 2.18, 2.18, 2.58, 2.58, 2.61]}, "largest_move_of_a_host_atom_Å": 0.25, "the_cell's_moment_μB": 0, "highest_filled_orbital": {"eV": 0.67, "percent_on_the_guest": 84}, "lowest_empty_orbital": {"eV": 3.15, "percent_on_the_guest": 79}}, "+1": {"nearest_atoms_Å": {"N": [2.06, 2.06, 2.06, 2.39, 2.39, 2.4], "Al": [2.24, 2.24, 2.24, 2.42, 2.42, 2.44]}, "largest_move_of_a_host_atom_Å": 0.19, "the_cell's_moment_μB": 3, "moment_on_the_guest_μB": 2.62, "highest_filled_orbital": {"eV": 1.9, "percent_on_the_guest": 84}, "lowest_empty_orbital": {"eV": 3.58, "percent_on_the_guest": 87}}, "0": {"nearest_atoms_Å": {"N": [1.98, 1.98, 2.07], "Ga": [2.16], "Al": [2.26, 2.26, 2.36, 2.36, 2.46]}, "largest_move_of_a_host_atom_Å": 0.22, "the_cell's_moment_μB": 2, "moment_on_the_guest_μB": 1.84, "highest_filled_orbital": {"eV": 2.58, "percent_on_the_guest": 82}, "lowest_empty_orbital": {"eV": 4.64, "percent_on_the_guest": 82}}, "-1": {"nearest_atoms_Å": {"N": [1.87, 2.04, 2.12], "Ga": [2.11], "Al": [2.17, 2.29, 2.33]}, "largest_move_of_a_host_atom_Å": 0.37, "the_cell's_moment_μB": 1, "moment_on_the_guest_μB": 1.08, "highest_filled_orbital": {"eV": 3.59, "percent_on_the_guest": 80}, "lowest_empty_orbital": {"eV": 4.9, "percent_on_the_guest": 67}}}}, "HSE06": {"moments_and_shares": "Hirshfeld's and Voronoi's, in our DFT code", "by_charge": {"+3": {"nearest_atoms_Å": {"N": [1.98, 1.99, 1.99, 2.1, 2.14, 2.14], "Al": [2.22, 2.22, 2.23]}, "largest_move_of_a_host_atom_Å": 0.28, "the_cell's_moment_μB": 1, "moment_on_the_guest_μB": 1.0, "highest_filled_orbital": {"eV": -0.29, "percent_on_the_guest": 3}, "lowest_empty_orbital": {"eV": 2.91, "percent_on_the_guest": 77}}, "+2": {"nearest_atoms_Å": {"N": [2.08, 2.08, 2.08, 2.12, 2.13, 2.13], "Al": [2.19, 2.19, 2.2, 2.59, 2.59]}, "largest_move_of_a_host_atom_Å": 0.26, "the_cell's_moment_μB": 0, "highest_filled_orbital": {"eV": -0.06, "percent_on_the_guest": 60}, "lowest_empty_orbital": {"eV": 4.7, "percent_on_the_guest": 68}}, "+1": {"nearest_atoms_Å": {"N": [2.06, 2.06, 2.06, 2.37, 2.37, 2.38], "Al": [2.24, 2.24, 2.24, 2.44, 2.44, 2.46]}, "largest_move_of_a_host_atom_Å": 0.2, "the_cell's_moment_μB": 3, "moment_on_the_guest_μB": 2.58, "highest_filled_orbital": {"eV": 1.66, "percent_on_the_guest": 67}, "lowest_empty_orbital": {"eV": 5.24, "percent_on_the_guest": 54}}, "0": {"nearest_atoms_Å": {"N": [1.97, 1.98, 2.07], "Ga": [2.16], "Al": [2.28, 2.28, 2.34, 2.35, 2.44]}, "largest_move_of_a_host_atom_Å": 0.22, "the_cell's_moment_μB": 2, "moment_on_the_guest_μB": 1.85, "highest_filled_orbital": {"eV": 2.73, "percent_on_the_guest": 59}, "lowest_empty_orbital": {"eV": 6.02, "percent_on_the_guest": 20}}, "-2": {"nearest_atoms_Å": {"N": [1.87, 1.99, 2.23], "Ga": [2.23], "Al": [2.31, 2.33]}, "largest_move_of_a_host_atom_Å": 0.74, "the_cell's_moment_μB": 2, "moment_on_the_guest_μB": 1.85, "highest_filled_orbital": {"eV": 3.59, "percent_on_the_guest": 12}, "lowest_empty_orbital": {"eV": 5.74, "percent_on_the_guest": 30}}}}, "DD-RSH-CAM": {"moments_and_shares": "Hirshfeld's and Voronoi's, in our DFT code", "by_charge": {"+3": {"nearest_atoms_Å": {"N": [1.93, 1.94, 1.94, 2.26, 2.31, 2.31], "Al": [2.33, 2.33, 2.34]}, "largest_move_of_a_host_atom_Å": 0.31, "the_cell's_moment_μB": 5, "moment_on_the_guest_μB": 4.03, "highest_filled_orbital": {"eV": -0.34, "percent_on_the_guest": 1}, "lowest_empty_orbital": {"eV": 4.33, "percent_on_the_guest": 64}}, "+2": {"nearest_atoms_Å": {"N": [2.04, 2.04, 2.07, 2.26, 2.26, 2.27], "Al": [2.25, 2.25, 2.29, 2.54, 2.54]}, "largest_move_of_a_host_atom_Å": 0.28, "the_cell's_moment_μB": 4, "moment_on_the_guest_μB": 3.48, "highest_filled_orbital": {"eV": 0.06, "percent_on_the_guest": 47}, "lowest_empty_orbital": {"eV": 5.66, "percent_on_the_guest": 57}}, "+1": {"nearest_atoms_Å": {"N": [2.08, 2.08, 2.08, 2.34, 2.34, 2.35], "Al": [2.22, 2.22, 2.23, 2.46, 2.46, 2.48]}, "largest_move_of_a_host_atom_Å": 0.2, "the_cell's_moment_μB": 3, "moment_on_the_guest_μB": 2.71, "highest_filled_orbital": {"eV": 1.63, "percent_on_the_guest": 67}, "lowest_empty_orbital": {"eV": 6.84, "percent_on_the_guest": 6}}, "0": {"nearest_atoms_Å": {"N": [2.06, 2.06, 2.13, 2.42, 2.51, 2.56], "Ga": [2.23], "Al": [2.29, 2.29, 2.34, 2.34, 2.35]}, "largest_move_of_a_host_atom_Å": 0.25, "the_cell's_moment_μB": 2, "moment_on_the_guest_μB": 2.47, "highest_filled_orbital": {"eV": 3.82, "percent_on_the_guest": 26}, "lowest_empty_orbital": {"eV": 6.85, "percent_on_the_guest": 2}}, "-2": {"nearest_atoms_Å": {"N": [1.96, 2.03, 2.32, 2.44], "Ga": [2.27], "Al": [2.37, 2.37, 2.39, 2.41]}, "largest_move_of_a_host_atom_Å": 0.72, "the_cell's_moment_μB": 2, "moment_on_the_guest_μB": 2.5, "highest_filled_orbital": {"eV": 4.03, "percent_on_the_guest": 15}, "lowest_empty_orbital": {"eV": 6.83, "percent_on_the_guest": 13}}}}}, "structure": {"host": {"relaxed_in": "r²SCAN", "relaxed_by": "our DFT code", "cell": {"a": 10.019, "b": 6.231, "c": 7.364, "beta": 132.87}, "sites": [["Ga", "2a", 0, 0, 0], ["Al", "2a", 0.0854, 0, 0.6667], ["Al", "2a", 0.5012, 0, 0.0005], ["Al", "2a", 0.5827, 0, 0.666], ["Al", "4b", 0.2511, 0.2502, 0.5008], ["Al", "4b", 0.3348, 0.2494, 0.1681], ["N", "2a", 0.3109, 0, 0.0007], ["N", "2a", 0.3929, 0, 0.6667], ["N", "2a", 0.8052, 0, 1], ["N", "2a", 0.8928, 0, 0.6602], ["N", "4b", 0.0613, 0.2506, 0.5008], ["N", "4b", 0.1471, 0.2548, 0.1709]], "starting_structure": "an ordered model of a disordered alloy, made by putting other elements into a structure from the Materials Project or the Crystallography Open Database and relaxing it with the learned potential PET-OMat"}, "defect_in_r²SCAN": {"supercell_vectors_Å": [[-5.009, -6.231, -5.396], [5.009, -6.231, 5.396], [-5.01, -6.231, 5.398]], "the_16_nearest_atoms_from_the_guest_by_charge_Å": {"+3": [["N", -1.07, 0.0, 1.69], ["N", -1.07, -1.46, -0.85], ["N", -1.07, 1.46, -0.85], ["N", 1.23, 0.0, -1.72], ["N", 1.29, -1.5, 0.86], ["N", 1.29, 1.5, 0.86], ["Al", 0.88, -1.76, -1.01], ["Al", 0.88, 1.76, -1.01], ["Al", 0.9, 0.0, 2.03], ["Al", -1.81, -1.62, 0.93], ["Al", -1.81, 1.62, 0.93], ["Al", -1.82, 0.0, -1.88], ["Al", 0.71, 0.0, -3.6], ["Al", 0.73, 3.13, 1.79], ["Al", 0.73, -3.13, 1.79], ["Al", 3.26, 1.55, 0.9]], "+2": [["N", -1.12, 0.0, -1.76], ["N", -1.12, 1.52, 0.89], ["N", -1.12, -1.52, 0.89], ["N", 1.29, 0.0, 1.69], ["N", 1.29, -1.47, -0.85], ["N", 1.29, 1.48, -0.85], ["Al", 0.84, -1.74, 1.01], ["Al", 0.84, 1.74, 1.01], ["Al", 0.85, 0.0, -2.01], ["Al", -1.81, 1.6, -0.91], ["Al", -1.81, -1.6, -0.91], ["Al", -1.83, 0.0, 1.86], ["Ga", 0.7, 0.0, 3.59], ["Ga", 0.71, -3.13, -1.8], ["Ga", 0.71, 3.13, -1.8], ["Al", 3.23, 1.55, -0.89]], "+1": [["N", -0.91, 0.0, -1.84], ["N", -0.9, -1.6, 0.94], ["N", -0.9, 1.6, 0.94], ["Al", 1.12, 1.68, 0.98], ["Al", 1.12, -1.68, 0.98], ["Al", 1.13, 0.0, -1.94], ["N", 1.62, -1.53, -0.87], ["N", 1.62, 1.53, -0.87], ["N", 1.63, 0.0, 1.76], ["Al", -1.55, 1.62, -0.92], ["Al", -1.55, -1.62, -0.92], ["Al", -1.56, 0.0, 1.88], ["N", -0.94, -3.13, -1.8], ["N", -0.94, 3.13, -1.8], ["Ga", 1.0, 3.12, -1.79], ["Ga", 1.0, -3.12, -1.8]], "0": [["N", -0.4, -1.51, -1.21], ["N", -0.42, 0.29, 1.92], ["N", -0.5, 1.74, -1.01], ["Ga", -1.23, -1.54, 0.88], ["Al", -1.16, 0.11, -1.94], ["Al", -1.16, 1.74, 0.88], ["Al", 1.49, 0.14, 1.82], ["Al", 1.51, -1.49, -1.03], ["Al", 1.45, 1.71, -1.0], ["N", 2.03, -1.45, 0.84], ["N", 1.98, 1.69, 0.83], ["N", 2.05, 0.13, -1.89], ["N", -3.13, -1.46, 0.84], ["N", -0.49, -3.05, 1.76], ["N", -3.03, 1.68, 0.83], ["N", -3.03, 0.11, -1.89]], "-1": [["N", -0.19, 0.42, 1.82], ["N", -0.27, -1.5, -1.35], ["Ga", -1.1, -1.66, 0.69], ["N", -0.35, 1.74, -1.17], ["Al", -1.0, 1.79, 0.73], ["Al", -0.97, 0.11, -2.07], ["Al", 1.67, 0.15, 1.62], ["Al", 1.62, -1.36, -1.14], ["Al", 1.58, 1.59, -1.14], ["N", 2.24, -1.46, 0.7], ["N", 2.2, 1.71, 0.66], ["N", 2.29, 0.13, -2.13], ["N", -2.88, 1.71, 0.69], ["N", -3.01, -1.5, 0.68], ["N", -2.85, 0.11, -2.05], ["N", -0.32, -3.12, 1.62]]}}}, "notes": {"on all the methods": ["Charges from +4 to −4 were calculated, in a supercell of 64 atoms whose images lie 9.6 Å apart. There, at one mean-value k-point, away from Γ, VASP relaxed 195 defect structures with PBEsol, and then, with r²SCAN, the best at each charge that the defect held. A relaxation stops, often at its first step in the second functional, once it is predicted to gain under 4 meV more in the first or 8 meV in the second (16 after its first step), and that gain is counted. One that runs out of steps may have up to 50 meV left. The size correction (after Kumagai and Oba) uses a static permittivity of 8.0 to 9.3 by axis. Of the structures in PBEsol, 72 began from random places, at charges of +3, +2, +1, 0, −1 and −2. Where PBEsol left other forms near the best there, the lowest few were relaxed in r²SCAN too. Last, nine in PBEsol began from the best structure of a nearby charge. That stage found no clearly lower state that is counted. Since the first supercell's size can decide between close structures, two more of them, at a charge of +1, were relaxed in r²SCAN in a larger one too. No clearly lower state came of that.", "Only its likeliest places and some random ones were calculated, so a lower one may have been missed.", "A guest that takes a host atom's site, and leaves that atom between the others, can count as this defect too, but the search often misses such forms. The values aren't compared with those of the two as separate defects, which may cost less.", "Only the nearest neighbours are listed, so longer bonds may be left out.", "Every value leaves out spin–orbit coupling, which in r²SCAN hardly changes the host's gap.", "The host was relaxed with its symmetry kept. On a coarser k-mesh that both codes took, VASP's gap with the supercell's PAW files differs from our DFT code's in HSE06 by −0.008 eV (−0.2%), and in DD-RSH-CAM by −0.045 eV (−0.7%). The conduction-band bottom is set by our DFT code's gap, so depths below it from VASP's cells would change by as much against VASP's own.", "DD-RSH-CAM's share of exact exchange comes from the electronic permittivity in r²SCAN, and wasn't made self-consistent. Fitted to the screening in the random-phase approximation on r²SCAN's bands, its inverse range is 1.44 Å⁻¹.", "The search can still miss a lower structure. In 91 settled defects of a random sample, twelve further random starting structures at each charge that they held lowered the least energy at some Fermi level by over 0.1 eV in 11, in r²SCAN's first supercell. The median of those falls was 0.4 eV (17% of the gap), and the largest 1.9 eV. Counting unstable charges too, 27 of 424 states fell by over 0.1 eV. This record's values include no such further random structures.", "To scale any error here, 0.1 eV is 1.9% of this crystal's gap in HSE06. The tests and other runs of ours that the methods' notes cite mostly used earlier builds of the programs."], "on r²SCAN": ["Aligned by the mean electrostatic potential, HSE06's valence-band top lies 0.63 eV below r²SCAN's, and its conduction-band bottom 0.11 eV above r²SCAN's, whose gap is 4.48 eV with the supercell's settings. Unless it is said below, a deep level stays put while those edges move, so its depth changes by that edge's shift.", "With r²SCAN, VASP also relaxed the states that are stable or nearly so in a larger supercell, of 128 atoms whose images lie 11.8 Å apart, and corrected them likewise. That changed their energies by +0.01 eV at +3, +0.07 eV at +2, −0.01 eV at +1, +0.01 eV at 0, +0.09 eV at −1 and +0.06 eV at −2. The results include those changes, while the structures and the relaxation that follows a capture are the first cell's. Any other charge takes the change of the nearest one that was repeated. Counting from the valence-band top, the first cell alone gave (+3/+2) at 0.42 eV; (+2/+1) at 2.41 eV; (+1/0) at 3.58 eV; (0/−1) at 4.92 eV.", "At a charge of +2, it has 6 N at 2.09 to 2.13 Å and 3 Al at 2.18 Å. At a charge of +1, with three unpaired electrons and 90% of the atoms' spin on one Fe, it has 6 N at 2.06 to 2.40 Å and 6 Al at 2.24 to 2.44 Å. At a charge of +3, with one unpaired electron and 89% of the atoms' spin on one Fe, it has 6 N at 2.00 to 2.16 Å and 3 Al at 2.22 Å. At a charge of 0, with two unpaired electrons and 92% of the atoms' spin on one Fe, it has 3 N at 1.98 to 2.07 Å, 1 Ga at 2.16 Å and 4 Al at 2.26 to 2.36 Å. At a charge of −1, with one unpaired electron and 87% of the atoms' spin on one Fe, it has 3 N at 1.87 to 2.12 Å, 1 Ga at 2.11 Å and 1 Al at 2.17 Å.", "At a charge of −2 it or the atoms near it can rearrange, but the best such structure that was found misses being stable by 0.23 eV where it comes nearest: it has 3 N at 1.95 to 2.12 Å, 1 Ga at 2.09 Å and 4 Al at 2.22 to 2.31 Å.", "These energies put the crystal 2 meV per atom above its competing phases of other formulas, which is within the functional's error, so it is taken as level with them, which narrows the chemical potentials' range or fixes them. From its element at 0 K, whatever else that would form, it costs 0.08 eV less.", "At a charge of 0 the defect can capture a hole from the valence-band top, which frees 3.60 eV. The atoms then rearrange, by 27.8 amu^½ Å in mass-weighted distance, and give 1.14 eV to phonons, so the emission peaks at 2.46 eV. Of that relaxation, 0.24 eV is the correction for the cell's size, mostly for the ions' polarisation beyond it. The motion and its forces are only those within the cell. An atom moves by 1.5 Å or more, even to the nearest copy of the final structure. Any error in HSE06's gap passes into these energies. One pair of parabolas doesn't describe so long a move, so the phonons' energy, the Huang–Rhys factor and the barrier can't be trusted. This isn't the light of a transition within Fe's own d or f shells, which wasn't calculated. In our tests of an earlier version of this method in GaN, emission peaks were 0.15 to 0.9 eV too low, or 4 to 26% of its gap.", "Where Fe has a partly filled d or f shell, its levels are less sure, since r²SCAN misplaces such a shell.", "With the Fermi level at the valence-band top, the formation energy is 28.97 eV at a charge of −4. By these runs that charge is never stable, and in a larger cell the defect may not keep it.", "N₂ is taken as no richer than at 1000 K and 1 bar, and all else is at 0 K.", "At a charge of +4, where it isn't stable, the last carriers may be the band's own, which only so small a cell holds near the defect. The size correction reaches 4.4 eV in the first supercell, so the energy at a charge of +4, +3 and −3 is less sure. The level (+3/+2) lies inside r²SCAN's own valence band, and would leave the gap if it moved with that edge to HSE06's. HSE06 often makes so wide a gap too narrow, by a few tenths of an eV or, in the widest, by over 2 eV, so levels may lie further from one edge or both than is given, and one just inside the true gap may be missed. The edges' error also passes into the formation energies of charged states, and of those with a shallow or localised carrier.", "The chemical potentials rest on energies at 0 K in r²SCAN, by our DFT code, of the elements, the host and any competing phases, each relaxed within its symmetry and searched for lower magnetic states in small cells. Those phases were picked from lists of known and predicted crystals by earlier calculations and learned potentials' estimates, so one may have been missed. Unmeasured cells that seem to be only the host with a little of the guest weren't counted."], "on HSE06": ["Our DFT code then relaxed the perfect cell and 17 of the defect's structures in HSE06, on the same lattice. The perfect cell's atoms moved by up to 0.01 Å, which gained 0.01 eV, and the defect's structures were given the same moves beforehand. The valence-band top and the gap of 5.23 eV are HSE06's by our DFT code for the crystal's own cell, whose atoms were relaxed likewise, but on a k-mesh and with its symmetry kept. That hardly changed the gap.", "At each structure's end our DFT code searched for a lower electronic state, with the net spin free. The atoms were held in that search, so it can miss a state that is lower only once they have moved. At a charge of −4 the state that counts is that search's, with opposed moments and no net spin, and lies 0.04 eV below the state with two unpaired electrons from which the search began, which is part of its gain on relaxing.", "At a charge of +3 the defect was also relaxed from the structure and spin that it has in DD-RSH-CAM, which gave no clearly lower state that it holds tightly. At a charge of +2 the defect was also relaxed from the structure and spin that it has in DD-RSH-CAM, which gave no clearly lower state that it holds tightly. At a charge of 0 the defect was also relaxed from the structure and spin that it has in DD-RSH-CAM, which gave no clearly lower state that it holds tightly. At a charge of −1 the defect was also relaxed from the structure and spin that it has in DD-RSH-CAM, which gave no clearly lower state that it holds tightly. At a charge of −2 the defect was also relaxed from the structure and spin that it has in DD-RSH-CAM, which gave no clearly lower state that it holds tightly.", "With r²SCAN, VASP also relaxed the states that are stable or nearly so in a larger supercell, of 128 atoms whose images lie 11.8 Å apart, and corrected them likewise. That changed their energies by +0.01 eV at +3, +0.07 eV at +2, −0.01 eV at +1, +0.01 eV at 0, +0.09 eV at −1 and +0.06 eV at −2. HSE06 wasn't run in that cell, and its energies at those charges are given the same changes. Any other charge takes the change of the nearest one that was repeated.", "It takes more than one electron at once, but there the charge −1 lies 0.00 eV higher, so near that a negative U isn't shown.", "Counting from the valence-band top, the study from r²SCAN's energies, in the same gap, has (+3/+2) at 0.48 eV; (+2/+1) at 2.33 eV; (+1/0) at 3.60 eV; (0/−1) at 5.00 eV.", "At a charge of +2, it has 6 N at 2.08 to 2.13 Å and 3 Al at 2.19 Å. At a charge of +3, with one unpaired electron and 88% of the atoms' spin on one Fe, it has 6 N at 1.98 to 2.14 Å and 3 Al at 2.22 Å. At a charge of +1, with three unpaired electrons and 86% of the atoms' spin on one Fe, it has 6 N at 2.06 to 2.38 Å and 6 Al at 2.24 to 2.46 Å. At a charge of 0, with two unpaired electrons and 88% of the atoms' spin on one Fe, it has 3 N at 1.97 to 2.07 Å, 1 Ga at 2.16 Å and 4 Al at 2.28 to 2.35 Å. At a charge of −2, with two unpaired electrons and 89% of the atoms' spin on one Fe, it has 3 N at 1.87 to 2.23 Å and 1 Ga at 2.23 Å, and one Ga atom has moved 0.7 Å away from it.", "The defect's own relaxation in HSE06 gained 0.05 eV at +4, 0.03 eV at +3, 0.02 eV at +2, 0.02 eV at +1, 0.02 eV at 0, 0.03 eV at −1, 0.34 eV at −2, 0.02 eV at −3 and 0.07 eV at −4.", "Of that relaxation, 0.25 eV is the correction for the cell's size, mostly for the ions' polarisation beyond it. The motion and its forces are only those within the cell. An atom moves by 1.5 Å or more, even to the nearest copy of the final structure. Any error in HSE06's gap passes into these energies. One pair of parabolas doesn't describe so long a move, so the phonons' energy, the Huang–Rhys factor and the barrier can't be trusted. This isn't the light of a transition within Fe's own d or f shells, which wasn't calculated. This hybrid's light, as it's calculated here, wasn't checked against measurement.", "Where Fe has a partly filled d or f shell, its levels are less sure, since its starting structures and spins come from semilocal functionals, and a hybrid too can misplace such a shell. That near the valence-band top, and at so high a charge, (+3/+2) may not lie in the gap at all, given the error of the correction for the cell's size. That near the conduction-band bottom, and at so high a charge, (0/−2) may not lie in the gap at all, given the error of the correction for the cell's size.", "HSE06 often makes so wide a gap too narrow, by a few tenths of an eV or, in the widest, by over 2 eV, so levels may lie further from one edge or both than is given, and one just inside the true gap may be missed."], "on DD-RSH-CAM": ["Our DFT code then relaxed the perfect cell and 18 of the defect's structures in DD-RSH-CAM, on the same lattice. The perfect cell's atoms moved by up to 0.01 Å, which gained 0.00 eV, and the defect's structures were given the same moves beforehand. The valence-band top and the gap of 5.99 eV are DD-RSH-CAM's by our DFT code for the crystal's own cell, whose atoms were relaxed likewise, but on a k-mesh and with its symmetry kept. That hardly changed the gap. DD-RSH-CAM's share of exact exchange falls from 100% at short range to 23% at long range, which is the inverse of the crystal's electronic permittivity, and is half way between at 0.3 Å.", "At each structure's end our DFT code searched for a lower electronic state, with the net spin free. The atoms were held in that search, so it can miss a state that is lower only once they have moved. At a charge of +4 the state that counts is that search's, with four unpaired electrons, and lies 0.93 eV below the state with two unpaired electrons from which the search began, which is part of its gain on relaxing. At a charge of +3 the state that counts is that search's, with five unpaired electrons, and lies 1.49 eV below the state with one unpaired electron from which the search began, which is part of its gain on relaxing. At a charge of +2 the state that counts is that search's, with four unpaired electrons, and lies 1.11 eV below the state with no net spin from which the search began, which is part of its gain on relaxing. At a charge of −4 the state that counts is that search's, with opposed moments and no net spin, and lies 0.08 eV below the state with two unpaired electrons from which the search began, which is part of its gain on relaxing.", "At a charge of +3 the defect was also relaxed from the structure and spin that it has in HSE06, which gave no clearly lower state that it holds tightly. At a charge of +2 the defect was also relaxed from the structure and spin that it has in HSE06, which gave no clearly lower state that it holds tightly. At a charge of 0 the defect was also relaxed from the structure and spin that it has in HSE06, which gave no clearly lower state that it holds tightly. At a charge of −2 the defect was also relaxed from the structure and spin that it has in HSE06, which gave no clearly lower state that it holds tightly.", "With r²SCAN, VASP also relaxed the states that are stable or nearly so in a larger supercell, of 128 atoms whose images lie 11.8 Å apart, and corrected them likewise. That changed their energies by +0.01 eV at +3, +0.07 eV at +2, −0.01 eV at +1, +0.01 eV at 0, +0.09 eV at −1 and +0.06 eV at −2. DD-RSH-CAM wasn't run in that cell, and its energies at those charges are given the same changes. Any other charge takes the change of the nearest one that was repeated.", "As the Fermi level rises through the gap, the defect's charge goes from +3 to +2, then +1, then 0, then −2. (+3/+2) lies 0.98 eV above the valence-band top and 5.00 eV below the conduction-band bottom. (+2/+1) lies 3.02 eV above the valence-band top and 2.97 eV below the conduction-band bottom. (+1/0) lies 5.32 eV above the valence-band top and 0.67 eV below the conduction-band bottom. (0/−2) lies 5.83 eV above the valence-band top and 0.16 eV below the conduction-band bottom. It takes more than one electron at once, but there the charge −1 lies 0.03 eV higher, so near that a negative U isn't shown.", "Counting from the valence-band top, the study from r²SCAN's energies, in HSE06's gap of 5.2 eV, has (+3/+2) at 0.48 eV; (+2/+1) at 2.33 eV; (+1/0) at 3.60 eV; (0/−1) at 5.00 eV. That puts (+3/+2) 4.75 eV, (+2/+1) 2.90 eV, (+1/0) 1.63 eV and (0/−1) 0.23 eV below HSE06's conduction-band bottom.", "At a charge of +2, with four unpaired electrons and 87% of the atoms' spin on one Fe, it has 6 N at 2.04 to 2.27 Å and 3 Al at 2.25 to 2.29 Å. At a charge of +3, with five unpaired electrons and 81% of the atoms' spin on one Fe, it has 6 N at 1.93 to 2.31 Å and 3 Al at 2.33 Å. At a charge of +1, with three unpaired electrons and 90% of the atoms' spin on one Fe, it has 6 N at 2.08 to 2.35 Å and 6 Al at 2.22 to 2.48 Å. At a charge of 0, with two unpaired electrons and 79% of the atoms' spin on one Fe, it has 5 N at 2.06 to 2.51 Å, 1 Ga at 2.23 Å and 5 Al at 2.29 to 2.35 Å. At a charge of −2, with two unpaired electrons and 78% of the atoms' spin on one Fe, it has 3 N at 1.96 to 2.32 Å, 1 Ga at 2.27 Å and 3 Al at 2.38 Å, and one Ga atom has moved 0.7 Å away from it.", "The defect's own relaxation in DD-RSH-CAM gained 0.98 eV at +4, 1.55 eV at +3, 1.13 eV at +2, 0.04 eV at +1, 0.25 eV at 0, 0.27 eV at −1, 0.71 eV at −2, 0.20 eV at −3 and 0.19 eV at −4.", "At a charge of +1 the defect can capture a hole from the valence-band top, which frees 3.02 eV. The atoms then move, by 1.2 amu^½ Å in mass-weighted distance, and give 0.78 eV to phonons, so the emission peaks at 2.24 eV. Of that relaxation, 0.23 eV is the correction for the cell's size, mostly for the ions' polarisation beyond it. The motion and its forces are only those within the cell. By the forces that set off that motion, the phonons' mean energy is 90 meV, and so the Huang–Rhys factor is 8.6. That makes the band 0.63 eV wide at half its height in the cold, and 0.65 eV at 300 K. The two states' parabolas cross 1.6 eV up, which is the classical barrier to capture without light. Any error in DD-RSH-CAM's gap passes into these energies. Stiff modes rule the phonons' mean energy, so the Huang–Rhys factor is a lower bound. This isn't the light of a transition within Fe's own d or f shells, which wasn't calculated. This hybrid's light, as it's calculated here, wasn't checked against measurement.", "Where Fe has a partly filled d or f shell, its levels are less sure, since its starting structures and spins come from semilocal functionals, and a hybrid too can misplace such a shell. That near the conduction-band bottom, and at so high a charge, (0/−2) may not lie in the gap at all, given the error of the correction for the cell's size."]}, "run_times": ["HSE06 single point, with a search for lower states, in our DFT code, 2 runs (64 to 65 atoms): 99 to 236 s each on 8 vCPUs (AMD EPYC).", "HSE06 relaxation, with a search for lower states, in our DFT code, 19 runs (64 to 65 atoms): 53 to 1,957 s each on 8 vCPUs (AMD EPYC, Intel Xeon).", "HSE06 band edges of the host in our DFT code (16 atoms): 16 s on 16 vCPUs (AMD EPYC).", "HSE06 relaxation of the host's own cell in our DFT code (16 atoms): 155 s on 8 vCPUs (Intel Xeon).", "HSE06 band edges of the host in our DFT code (16 atoms): 84 s on 8 vCPUs (Intel Xeon).", "DD-RSH-CAM single point, with a search for lower states, in our DFT code, 2 runs (64 to 65 atoms): 124 to 796 s each on 8 vCPUs (AMD EPYC).", "DD-RSH-CAM relaxation, with a search for lower states, in our DFT code, 19 runs (64 to 65 atoms): 70 to 3,273 s each on 8 vCPUs (AMD EPYC, Intel Xeon).", "DD-RSH-CAM band edges of the host in our DFT code (16 atoms): 28 s on 16 vCPUs (AMD EPYC).", "DD-RSH-CAM relaxation of the host's own cell in our DFT code (16 atoms): 94 s on 8 vCPUs (AMD EPYC).", "DD-RSH-CAM band edges of the host in our DFT code (16 atoms): 79 s on 8 vCPUs (AMD EPYC).", "HSE06 single point of a reference in our DFT code (1 atoms): 76 s on 8 vCPUs (AMD EPYC).", "r²SCAN single point, with a search for lower states, in our DFT code, 6 runs (64 to 65 atoms): 20 to 174 s each on 8 vCPUs (AMD EPYC, Intel Xeon).", "r²SCAN single point of a reference in our DFT code (1 atoms): 4 s on 8 vCPUs (AMD EPYC).", "G₀W₀ of the host in our DFT code (16 atoms): 24 s on 16 vCPUs (AMD EPYC).", "G₀W₀ of a doped supercell in our DFT code (65 atoms): 64 s on 16 vCPUs (Intel Xeon)."]}